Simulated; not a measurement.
{"material": "amorphous SiO₂/largely crystalline HfO₂ with an oxide layer of 75% Ga and 25% Tl", "family": "dipole layers between amorphous silica and largely crystalline hafnia", "design": {"dopant": "Tl", "codopant": "Ga", "share": 75}, "added_cations_1e14_per_cm2": {"Ga": 5.44, "Tl": 1.81}, "method": "Learned potentials made this structure. NEP89 quenched the two films, and PET-MAD relaxed them, and then, with every mass set to 25 u, melted the middle of the stack at 5000 K, held it at 3200 K for 4.5 ps, cooled it to 1400 K in 9 ps and then to 100 K, and relaxed it. r²SCAN at 500 eV (PAW, Γ point, dipole correction) then relaxed it for up to 12 steps, towards 0.12 eV/Å. Atoms tagged 0 stayed where the potentials put them, and those tagged 2 moved as one body. The undoped stacks' and crystalline oxides' values were calculated beforehand in the DFT code, with the same PAW files. A threshold shift is the vacuum step of a blank, which is the same stack with a layer of HfO₂, less this stack's.", "check_against_measurements": "This method missed its check: for six elements, differences between mean shifts were 0.32 V off, where 0.25 was allowed and predicting no change gives 0.44. That supports a large change's direction, and not its size. The other quantities are unchecked. No measured shift was compared for Ga. No measured shift was compared for Tl.", "limits": "There is no silicon channel, gate metal or fixed charge, and the layer was put at the interface by hand. The potentials have no explicit long-range electrostatics. PET-MAD's energies favour large dipoles more than r²SCAN's do, so it probably exaggerates differences between layers. The slab's free faces can set its gap. The melt's height is fixed by an assumed volume for each oxide, which the added thickness mostly repeats.", "note": "This is one small glass. Its step scatters from glass to glass by 0.6 to 1.2 V, depending on the layer, so only the mean of many is a prediction. A state's shares are as the DFT code divides it among the atoms, and another division would give other shares.", "zero_of_the_shifts": "The blank only adds HfO₂ to HfO₂, which should shift nothing, yet its vacuum step lies 0.26 ± 0.05 V from that of the stack with no layer, for an unknown cause. So the zero of these shifts is unsure by about that much, and those from the blank were mostly more negative than the measured ones.", "threshold_shift_of_all_cells_V": {"mean": -0.435, "standard_error": 0.077, "cells": 125, "mean_from_the_stack_with_no_layer": -0.174}, "r2SCAN": {"vacuum_step_hafnia_less_silica_eV": -0.865, "slab_gap_eV": 4.042, "highest_filled_state_shares": {"O": 0.94, "Si": 0.0, "Hf": 0.04, "Tl": 0.01, "Ga": 0.0}, "lowest_empty_state_shares": {"O": 0.4, "Si": 0.0, "Hf": 0.58, "Tl": 0.0, "Ga": 0.01}, "threshold_shift_V": -0.761, "largest_force_left_eV_per_angstrom": 0.088, "dopants": {"Ga": {"effective_coordination_number": 4.67, "oxygen_bond_angstrom": 1.903, "share_of_its_oxygens_on_Si": 0.23, "share_of_its_oxygens_on_Hf": 0.86}, "Tl": {"effective_coordination_number": 3.83, "oxygen_bond_angstrom": 2.741, "share_of_its_oxygens_on_Si": 0.44, "share_of_its_oxygens_on_Hf": 0.89}}, "Si_O_Si_bridges": 43, "oxygens_on_one_Si": 10, "O_O_bonds": 0}, "structure_from_the_learned_potentials": {"cell_angstrom": [10.5, 10.5, 29.0], "elements": "O Si O O O O O O O O O O O Si Si Si O O Si Si O O O O Si Si O Si Si O Si O Si O O O O Si O Si Si O O O Si O O O O O Si O O O O O O O Si O Si O Si O O Si Si Si Si O O O O Hf O O O Hf O O O Hf O O Hf O O Hf Hf O O Hf O O O O Hf O O O O Hf Hf O Hf O Hf Hf O Hf O O O Hf O O Hf O O Hf O O O Hf Hf O Hf O O O O Hf Hf O O Hf O O O O O Hf O O Tl Ga Ga O O Ga O O Ga O Ga Tl O O O Ga O O", "tags": "100110001110111100110010000011100110110001111101011010011110000111001100121121222111221122211111122121222221211212221121221121112212211221112221111111111111111111", "positions_angstrom": [[7.238, 9.411, 12.284], [8.002, 7.991, 6.177], [7.133, 3.147, 7.548], [7.99, 6.516, 9.603], [1.122, 6.756, 10.626], [8.863, 3.274, 5.64], [6.727, 7.056, 5.79], [1.797, 2.548, 8.627], [0.673, 7.729, 15.862], [5.389, 3.771, 12.031], [3.404, 7.886, 10.061], [3.029, 1.208, 6.713], [9.611, 0.038, 12.358], [5.696, 9.998, 12.114], [2.049, 2.656, 11.807], [1.387, 4.443, 14.414], [7.755, 9.486, 5.516], [6.931, 1.698, 5.291], [4.77, 5.265, 11.75], [6.822, 6.447, 15.828], [6.109, 5.636, 7.923], [7.339, 0.576, 7.652], [0.826, 3.106, 10.748], [2.779, 5.827, 8.529], [5.842, 5.8, 6.336], [6.678, 1.872, 8.418], [9.803, 2.257, 8.096], [6.895, 0.259, 6.093], [4.603, 8.841, 9.517], [9.7, 7.825, 12.425], [0.219, 8.002, 11.098], [10.271, 7.116, 8.308], [10.006, 3.238, 6.778], [8.357, 6.178, 15.397], [4.72, 6.103, 13.096], [5.298, 10.439, 6.095], [5.784, 5.802, 10.619], [5.226, 2.323, 11.281], [10.113, 4.796, 7.223], [2.876, 5.554, 6.929], [8.895, 7.682, 8.967], [6.43, 2.225, 10.063], [0.675, 3.533, 15.597], [5.228, 9.883, 10.563], [8.736, 9.263, 12.85], [1.527, 1.184, 12.307], [8.03, 8.326, 7.762], [3.289, 5.348, 11.037], [1.516, 6.285, 6.344], [4.647, 9.12, 12.916], [0.507, 0.219, 11.536], [4.183, 9.732, 8.261], [5.653, 1.13, 12.321], [0.881, 2.665, 6.128], [4.234, 6.1, 6.205], [9.548, 8.595, 10.114], [6.023, 5.095, 15.464], [1.184, 9.245, 11.444], [2.64, 6.45, 10.031], [3.01, 3.944, 6.736], [10.464, 6.344, 6.884], [6.355, 4.455, 5.521], [4.367, 0.51, 7.299], [3.545, 2.363, 11.124], [0.18, 0.748, 10.026], [6.397, 6.42, 9.297], [2.219, 2.569, 7.047], [7.271, 3.165, 5.935], [0.428, 2.213, 9.383], [5.8, 7.885, 9.06], [9.401, 7.14, 5.878], [5.075, 1.674, 8.201], [8.995, 6.714, 18.029], [9.21, 10.045, 23.281], [2.086, 7.905, 18.148], [5.049, 0.434, 17.765], [5.71, 8.582, 21.887], [7.833, 8.446, 18.326], [2.21, 0.804, 21.701], [2.211, 3.33, 21.889], [7.461, 0.839, 23.657], [5.475, 1.704, 16.251], [0.323, 5.534, 13.864], [5.663, 8.648, 18.737], [7.459, 7.463, 22.177], [3.959, 6.089, 23.648], [4.272, 2.826, 15.169], [5.399, 9.118, 16.547], [2.211, 10.047, 23.282], [3.961, 8.897, 23.708], [9.208, 0.799, 21.698], [4.288, 4.501, 16.164], [7.446, 7.17, 20.055], [6.916, 2.126, 19.526], [5.332, 0.029, 15.231], [4.171, 2.147, 20.072], [5.704, 0.107, 19.644], [3.961, 0.839, 23.652], [2.211, 8.58, 21.89], [9.784, 9.114, 18.192], [5.711, 6.056, 21.696], [2.24, 1.959, 19.47], [3.96, 2.214, 22.182], [9.21, 3.325, 21.892], [5.71, 4.798, 23.278], [7.457, 3.649, 23.707], [3.959, 7.465, 22.179], [9.708, 0.162, 19.669], [7.459, 8.897, 23.704], [9.862, 7.135, 14.569], [0.378, 1.921, 20.16], [0.462, 3.646, 23.707], [7.733, 9.995, 19.709], [5.711, 10.048, 23.281], [9.212, 8.576, 21.889], [0.458, 6.087, 23.657], [8.808, 5.565, 19.604], [3.727, 7.985, 15.573], [9.214, 6.049, 21.696], [2.405, 9.202, 19.674], [2.205, 6.053, 21.698], [3.961, 3.648, 23.707], [4.924, 3.283, 17.63], [2.437, 5.796, 19.248], [0.46, 7.46, 22.182], [1.994, 3.599, 13.137], [5.526, 6.492, 19.34], [1.1, 5.811, 17.462], [0.461, 8.896, 23.709], [7.46, 6.09, 23.649], [6.884, 4.812, 19.38], [2.21, 4.797, 23.28], [7.459, 2.212, 22.183], [0.431, 6.51, 19.85], [4.018, 9.982, 20.374], [0.461, 2.211, 22.181], [5.71, 3.331, 21.887], [9.451, 1.258, 18.022], [3.709, 7.335, 20.055], [4.247, 4.886, 19.794], [5.713, 0.805, 21.7], [9.21, 4.796, 23.281], [0.458, 0.837, 23.653], [6.218, 7.712, 15.002], [7.826, 3.556, 14.19], [5.464, 3.455, 19.432], [0.22, 7.481, 18.062], [6.496, 6.814, 17.389], [3.743, 5.989, 17.581], [4.653, 7.681, 13.965], [7.331, 2.422, 16.416], [2.603, 5.291, 15.174], [0.468, 4.077, 17.348], [1.896, 3.702, 18.547], [8.149, 2.505, 18.067], [10.385, 0.214, 15.99], [8.881, 8.943, 14.401], [0.578, 9.429, 20.383], [7.322, 9.415, 16.748], [2.387, 6.957, 16.367], [2.07, 0.332, 18.48], [9.354, 3.994, 18.309]]}, "structure_after_r2SCAN": {"cell_angstrom": [10.5, 10.5, 29.0], "elements": "O Si O O O O O O O O O O O Si Si Si O O Si Si O O O O Si Si O Si Si O Si O Si O O O O Si O Si Si O O O Si O O O O O Si O O O O O O O Si O Si O Si O O Si Si Si Si O O O O Hf O O O Hf O O O Hf O O Hf O O Hf Hf O O Hf O O O O Hf O O O O Hf Hf O Hf O Hf Hf O Hf O O O Hf O O Hf O O Hf O O O Hf Hf O Hf O O O O Hf Hf O O Hf O O O O O Hf O O Tl Ga Ga O O Ga O O Ga O Ga Tl O O O Ga O O", "tags": "100110001110111100110010000011100110110001111101011010011110000111001100121121222111221122211111122121222221211212221121221121112212211221112221111111111111111111", "positions_angstrom": [[7.353, 9.393, 12.37], [8.002, 7.991, 6.177], [7.133, 3.147, 7.548], [8.004, 6.506, 9.592], [1.168, 6.759, 10.591], [8.863, 3.274, 5.64], [6.727, 7.056, 5.79], [1.797, 2.548, 8.627], [1.014, 7.54, 15.823], [5.413, 3.724, 11.955], [3.462, 7.887, 10.058], [3.029, 1.208, 6.713], [9.693, 0.033, 12.358], [5.805, 9.954, 12.118], [2.149, 2.616, 11.726], [1.654, 4.416, 14.311], [7.755, 9.486, 5.516], [6.931, 1.698, 5.291], [4.808, 5.216, 11.724], [7.131, 6.259, 15.66], [6.109, 5.636, 7.923], [7.339, 0.576, 7.652], [0.866, 3.099, 10.742], [2.779, 5.827, 8.529], [5.842, 5.8, 6.336], [6.678, 1.872, 8.418], [9.803, 2.257, 8.096], [6.895, 0.259, 6.093], [4.658, 8.842, 9.507], [9.799, 7.806, 12.391], [0.264, 8.006, 11.047], [10.271, 7.116, 8.308], [10.006, 3.238, 6.778], [8.684, 6.047, 15.239], [4.769, 6.007, 13.093], [5.298, 10.439, 6.095], [5.81, 5.822, 10.617], [5.283, 2.268, 11.252], [10.113, 4.796, 7.223], [2.876, 5.554, 6.929], [8.895, 7.682, 8.967], [6.494, 2.182, 10.045], [0.874, 3.482, 15.435], [5.382, 9.836, 10.539], [8.868, 9.241, 12.896], [1.601, 1.169, 12.257], [8.03, 8.326, 7.762], [3.33, 5.332, 11.007], [1.516, 6.285, 6.344], [4.747, 9.012, 12.839], [0.562, 0.217, 11.506], [4.183, 9.732, 8.261], [5.715, 1.084, 12.292], [0.881, 2.665, 6.128], [4.234, 6.1, 6.205], [9.56, 8.598, 10.099], [6.35, 4.901, 15.292], [1.236, 9.25, 11.36], [2.689, 6.455, 10.027], [3.01, 3.944, 6.736], [10.464, 6.344, 6.884], [6.355, 4.455, 5.521], [4.367, 0.51, 7.299], [3.615, 2.277, 11.014], [0.188, 0.754, 10.011], [6.412, 6.42, 9.288], [2.219, 2.569, 7.047], [7.271, 3.165, 5.935], [0.429, 2.219, 9.382], [5.816, 7.872, 8.989], [9.401, 7.14, 5.878], [5.075, 1.674, 8.201], [9.395, 6.481, 17.9], [9.621, 9.758, 23.14], [2.474, 7.683, 18.05], [5.472, 0.259, 17.61], [6.12, 8.294, 21.746], [8.226, 8.22, 18.205], [2.621, 0.517, 21.56], [2.621, 3.042, 21.748], [7.871, 0.551, 23.516], [5.885, 1.532, 16.091], [0.654, 5.554, 13.744], [6.058, 8.44, 18.598], [7.87, 7.176, 22.036], [4.369, 5.802, 23.507], [4.592, 2.613, 15.06], [5.787, 8.964, 16.442], [2.621, 9.759, 23.141], [4.372, 8.61, 23.567], [9.619, 0.512, 21.557], [4.63, 4.295, 16.018], [7.832, 6.925, 19.909], [7.326, 1.902, 19.397], [5.78, -0.15, 15.079], [4.598, 1.882, 19.915], [6.1, -0.111, 19.508], [4.371, 0.552, 23.511], [2.621, 8.292, 21.749], [10.185, 8.897, 18.062], [6.121, 5.768, 21.555], [2.654, 1.707, 19.324], [4.37, 1.927, 22.04], [9.62, 3.037, 21.751], [6.121, 4.511, 23.136], [7.868, 3.362, 23.566], [4.369, 7.178, 22.038], [10.118, -0.07, 19.52], [7.87, 8.61, 23.563], [10.16, 7.106, 14.509], [0.802, 1.677, 20.019], [0.872, 3.359, 23.566], [8.137, 9.783, 19.566], [6.122, 9.76, 23.14], [9.622, 8.289, 21.748], [0.868, 5.8, 23.516], [9.19, 5.34, 19.472], [4.045, 7.896, 15.546], [9.624, 5.761, 21.555], [2.799, 8.953, 19.587], [2.615, 5.766, 21.557], [4.371, 3.361, 23.566], [5.341, 3.101, 17.474], [2.836, 5.549, 19.146], [0.87, 7.172, 22.041], [2.225, 3.559, 13.039], [5.903, 6.245, 19.156], [1.505, 5.584, 17.395], [0.871, 8.608, 23.568], [7.87, 5.803, 23.508], [7.265, 4.589, 19.204], [2.62, 4.51, 23.139], [7.87, 1.924, 22.042], [0.836, 6.308, 19.758], [4.421, 9.753, 20.227], [0.871, 1.924, 22.04], [6.12, 3.044, 21.746], [9.88, 1.044, 17.865], [4.106, 7.094, 19.917], [4.63, 4.63, 19.674], [6.123, 0.518, 21.559], [9.621, 4.509, 23.14], [0.868, 0.549, 23.512], [6.513, 7.528, 14.844], [8.608, 3.396, 14.233], [5.863, 3.223, 19.284], [0.608, 7.262, 17.957], [6.875, 6.6, 17.235], [4.16, 5.781, 17.476], [4.89, 7.597, 13.91], [7.751, 2.231, 16.286], [2.907, 5.147, 15.105], [0.84, 3.873, 17.241], [2.307, 3.426, 18.36], [8.557, 2.268, 17.942], [11.058, -0.008, 15.971], [9.188, 8.923, 14.421], [0.969, 9.21, 20.276], [7.716, 9.151, 16.614], [2.765, 6.782, 16.304], [2.445, 0.08, 18.35], [9.75, 3.763, 18.218]]}, "run_times": ["melt and quench of 2 cells with the learned potential PET-MAD, 64 runs (162 atoms): 3,101 to 7,456 s each on 4 vCPUs (AMD EPYC, Intel Xeon).", "r²SCAN relaxation, 126 runs (162 atoms): 112 to 1,014 s each on 16 vCPUs (AMD EPYC, Intel Xeon).", "HSE06 single point, 4 runs (162 atoms): 435 to 557 s each on 16 vCPUs (AMD EPYC)."]}